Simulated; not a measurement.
{"formula": "Sc6Sb2As3Te", "space_group": "C2/m", "property": "optical response and colour of a metal", "method": {"name": "r²SCAN", "program": "dft", "known_error": "In our tests on 21 metals, its reflectance near 633 nm missed the measured one by 4 percentage points in the median, but by 19 to 28 in copper, TiN and AuAl₂, and in an earlier test by 38 in VN."}, "notes": ["The spectrum is that of independent particles, without local fields or spin–orbit coupling. The free electrons' damping isn't calculated, but taken as 0.1 eV. The transitions between bands are smeared by 0.1 eV, and their lifetimes, which would smooth peaks and dips, are left out.", "A reflectance is a flat surface's at normal incidence, and the colour is that of its mirror reflection in daylight. They and ε are means over polarisations. The film is free-standing and has that mean ε, and the sunlight is AM1.5G. The sphere is far smaller than the wavelength, and a value for a range is a mean over photon energy.", "The lowest plasmon is taken as the first energy at which ε₁ rises through zero with an ε₂ under 2, or under 5 if that zero is sharp. The strongest peak of energy loss can lie far higher. Over 8 eV ε₁ often grazes zero, so the plasmon can be many eV wide, and another zero could have counted. Its energy hasn't been tested against measurement."], "structure": {"cell": {"a": 17.551, "b": 3.993, "c": 8.067, "beta": 103.99}, "sites": [["Sc", "4i", 0.1625, 0, 0.0948], ["Sc", "4i", 0.174, 0, 0.5737], ["Sc", "4i", 0.4955, 0, 0.7689], ["Sb", "4i", 0.3337, 0, 0.1674], ["As", "2a", 0, 0, 0], ["As", "4i", 0.3346, 0, 0.6663], ["Te", "2c", 0, 0, 0.5]], "relaxed_in": "r²SCAN", "starting_structure": "a calculated one from the Alexandria database"}, "values": {"unscreened_plasma_energy_of_free_electrons_eV": 3.13, "least_unscreened_plasma_energy_over_polarisations_eV": 2.89, "polarisation_of_plasmon_and_onset": "in the direction in which the crystal conducts best", "lowest_plasmon_eV": 16.62, "interband_onset_eV": null, "reflectance_percent": {"450 nm": 42, "550 nm": 38, "633 nm": 39, "650 nm": 40}, "permittivity_at_633_nm": {"ε1": 7.9, "ε2": 12}, "interband_ε2": {"0.5 eV": 2.2, "0.75 eV": 5.3, "1 eV": 9.3, "1.25 eV": 11, "1.5 eV": 12, "2 eV": 12, "3 eV": 15, "5 eV": 8.1}, "colour_CIELAB": {"L*": 68, "a*": 2, "b*": -4, "C*": 5}, "sunlight_absorbed_by_an_opaque_piece_percent": 59, "daylight_through_a_10_nm_film_percent": 36, "width_of_hyperbolic_range_eV": 0.0, "absorption_of_a_small_sphere_in_water_um2_per_um3": {"400 to 700 nm": 11, "700 to 1350 nm": 5.3}, "mean_interband_ε2_from_800_to_2500_nm": 8.4}, "ground_state": {"method": "r²SCAN", "program": "dft", "energy_above_hull_meV_per_atom": 21, "magnetic_order": "none"}, "notes_on_the_results": {"notes": ["The free electrons' plasma energy is 3.13 eV (3.3 along b, 3.2 at 49° from c and 2.9 at 35° from a). The plasmon is given for light polarised in the direction in which the crystal conducts best. That polarisation's ε₁ first rises through zero at 0.70 eV, but with an ε₂ of 8.5 that is too damped to count as a plasmon. The lowest zero that is sharp, or has little loss, is the plasmon at 16.62 eV.", "Up to 8 eV, the mean ε₂ of the transitions between bands has local peaks of 13 at 1.7 eV and 15 at 3.0 eV. For light polarised in the direction in which the crystal conducts best, the ε₂ of the transitions between bands is already over 1 at 0.3 eV, the lowest energy that is looked at, so no onset is given. A clear window, in which it stays under 1 just above the plasmon, is looked for only where the plasmon lies under 5 eV.", "At 633 nm, depending on the polarisation, the reflectance runs from 36 to 44%, a contrast of 7 points by the unrounded values.", "Between 0.5 and 5 eV, a small sphere of it in water absorbs with its most prominent peak at 0.64 eV, where its cross-section for each volume is 8.2 μm² per μm³ and ε is −4.3 + 8.1i for the polarisation that absorbs most. By 5 eV that cross-section has risen further, to 58. The sphere's plasmon needs ε₁ near −3.5 and a small ε₂.", "From 5.82 eV to 6.38 eV, ε₁ is negative for one polarisation and positive for another, and that is the widest of several such stretches. But to count as hyperbolic it has to be larger in size than ε₂ in both, and no such range is 0.05 eV wide. Within that stretch it comes nearest at 6.12 eV, where ε is −0.20 + 6.3i along b and 0.21 + 6.9i at 20° from c."]}, "run_times": {"this_property": ["r²SCAN single point with independent-particle optics (12 atoms, 240 k-points, 120-point k-mesh for the optics, 187 bands, k·p interpolation between the k-points): 54 s on 16 vCPUs (AMD EPYC)."]}}